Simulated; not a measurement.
{"formula": "Na3(CO3)F", "space_group": "R-3c", "property": "spin–orbit splittings at the band edges", "method": {"name": "r²SCAN with spin–orbit coupling", "program": "dft", "known_error": "In our tests on 11 semiconductors with no atom heavier than tellurium, r²SCAN's split-off energies were typically 5% under the measured ones (in Carrier and Wei, arXiv:cond-mat/0403409), while its gaps are usually too narrow, and its spin splittings have had only one test against measurement (Sakano et al., arXiv:1205.3005)."}, "notes": ["The bands, and so the gap, were made self-consistent with spin–orbit coupling, with no atom moved.", "The crystal has an inversion, which with time reversal keeps every level twofold, so no band's spins are split.", "The remaining notes are on the crystal's structure and ground state.", "The gap in r²SCAN is typically 20 to 30% too narrow, by our tests."], "values": {"r²SCAN_gap_without_the_coupling_eV": 5.14, "r²SCAN_gap_with_the_coupling_eV": 5.14, "valence_top_at": "Γ", "conduction_bottom_at": "Γ", "valence_spin_splitting_meV": 0, "valence_spin_splitting_coefficient_α_eV_Å": 0, "conduction_spin_splitting_meV": 0, "conduction_spin_splitting_coefficient_α_eV_Å": 0}, "structure": {"cell": {"a": 6.647, "c": 14.029}, "sites": [["Na", "18e", 0.4276, 0, 0.25], ["C", "6a", 0, 0, 0.25], ["O", "18e", 0.8057, 0, 0.25], ["F", "6b", 0, 0, 0]], "relaxed_in": "r²SCAN", "starting_structure": "a calculated one, made by putting other elements into a structure from the Materials Project or the Crystallography Open Database and relaxing it with the learned potential PET-OMat"}, "ground_state": {"method": "r²SCAN", "program": "dft", "energy_above_hull_meV_per_atom": 7, "magnetic_order": "none"}, "notes_on_the_results": {"notes": ["Without the coupling, neither edge is a threefold level that lies clear of the other bands, so no split-off energy is given."]}, "run_times": {"this_property": ["r²SCAN+SOC single point with band energies (16 atoms, 4×4×4 k-mesh, with a search for the band edges over many further k-points): 7 s on 16 vCPUs (Intel Xeon)."]}}